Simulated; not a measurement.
{"formula": "AlVTe2O8", "space_group": "P2_1/c", "property": "relaxed structure and ground state", "method": {"name": "PBE", "program": "VASP 6.6.1", "in_general": "The crystal is relaxed with density functional theory in VASP, a plane-wave PAW code, using PBE, a GGA functional, with spin. DFT starts from a learned potential's guess (PET-MAD or PET-OMat) where that lies near the starting structure, and from the starting structure too where the guess goes far. A few collinear magnetic orders are tried wherever a moment survives, and the relaxation keeps the starting symmetry unless such an order lowers it. All this is at 0 K, for perfectly ordered crystals, without zero-point energy, spin–orbit coupling, a Hubbard U or long-range dispersion forces. VASP gives the energies, forces and stresses, and our own optimiser moves the atoms and the cell, with the stress corrected for the finite cutoff."}, "structure": {"cell": {"a": 8.33, "b": 4.891, "c": 17.826, "beta": 112.34}, "sites": [["Al", "4e", 0.009, 0.2378, 0.1744], ["V", "4e", 0.2633, 0.2203, 0.426], ["Te", "4e", 0.2026, 0.653, 0.0711], ["Te", "4e", 0.3145, 0.7427, 0.7771], ["O", "4e", 0.0362, 0.0937, 0.5807], ["O", "4e", 0.0964, 0.054, 0.9005], ["O", "4e", 0.0967, 0.5568, 0.2505], ["O", "4e", 0.2083, 0.5744, 0.8603], ["O", "4e", 0.2191, 0.0628, 0.211], ["O", "4e", 0.3237, 0.1113, 0.5312], ["O", "4e", 0.3643, 0.5936, 0.1808], ["O", "4e", 0.4266, 0.1349, 0.9136]], "relaxed_in": "PBE", "starting_structure": "a measured one from the Crystallography Open Database", "before_relaxation": {"space_group": "P2_1/c", "cell": {"a": 7.935, "b": 4.841, "c": 17.697, "beta": 112.86}, "sites": [["Al", "4e", 0.0121, 0.2488, 0.1756], ["V", "4e", 0.2713, 0.2241, 0.4285], ["Te", "4e", 0.2065, 0.6642, 0.0697], ["Te", "4e", 0.3295, 0.7344, 0.7791], ["O", "4e", 0.0339, 0.0806, 0.5798], ["O", "4e", 0.0967, 0.0465, 0.9007], ["O", "4e", 0.0995, 0.5707, 0.2507], ["O", "4e", 0.2224, 0.5689, 0.8616], ["O", "4e", 0.2324, 0.0759, 0.2144], ["O", "4e", 0.3317, 0.1088, 0.534], ["O", "4e", 0.3723, 0.6117, 0.1797], ["O", "4e", 0.4444, 0.1263, 0.9202]]}}, "values": {"volume_Å3_per_atom": 14.0, "density_g_per_cm3": 4.56, "formation_energy_eV_per_atom": -1.811, "band_gap_eV": 2.79, "least_direct_gap_eV": 2.79, "magnetic_order": "none"}, "measured": ["Measured at 298 K: a = 7.935 Å, b = 4.841 Å, c = 17.697 Å and β = 112.86° (Bae et al., Inorganic Chemistry, 2016; COD 4344686). The relaxed volume is 7.2% larger. In the measured cell, the relaxed fractional coordinates put every atom within 0.15 Å of its measured place."], "notes_on_the_results": {"notes": ["Relaxed AlVTe₂O₈: space group P2_1/c, 48 atoms in the primitive cell, 14.00 Å³ per atom, 4.56 g/cm³", "Neighbours: Al has 6 O at 1.83 to 2.06 Å [AlO₆ octahedron, uneven bonds, angles 80 to 99°]. V has 4 O at 1.62 to 1.83 Å [VO₄ tetrahedron, uneven bonds]. Te1 has 3 O (1 at 1.89 and 2 at 1.93 Å) [TeO₃ trigonal pyramid]. Te2 has 4 O at 1.88 to 2.16 Å. O1 and O5 have 1 Te at 1.88 to 1.89 Å and 1 Al at 1.83 to 1.95 Å (Te–O–Al 132 to 135°). O2 has 1 V at 1.70 Å and 1 Al at 1.92 Å (V–O–Al 141°). O3 has 1 Te at 1.96 Å and 2 Al at 2.01 and 2.06 Å. O4 has 1 V at 1.80 Å, 1 Al at 1.91 Å (V–O–Al 125°) and 1 Te at 2.16 Å. O6 has 1 V at 1.83 Å and 1 Te at 1.93 Å (V–O–Te 126°). O7 has 2 Te at 1.93 and 2.07 Å (120° apart). O8 has 1 V at 1.62 Å. The shortest Al–V distance is 3.29 Å and Al–Al 3.68 Å.", "The strongest bonds, judged by their lengths, form layers, and the shortest contact between those is Te–O at 2.98 Å.", "Formation energy: −1.811 eV per atom, from fcc Al (space group Fm-3m), bcc V (space group Im-3m), trigonal Te (space group P3_121) and O₂ molecules.", "Magnetism: no moments survive from a start with parallel spins.", "Band gap (PBE): 2.79 eV, direct, at the zone-boundary point k = (0.5, 0, 0). The valence bands are as high at a point near k = (0.36, 0, −0.54), to within 0.01 eV. Here k is in the reciprocal axes of the conventional cell."]}, "run_times": {"this_calculation": ["The learned potential PET-OMat, first guess at the structure, which DFT may not use (48 atoms): 19 s on 4 vCPUs (AMD EPYC).", "VASP, PBE single point (48 atoms, 8 k-points, spin-polarised, light settings): 3.9 min on 32 vCPUs (Intel Xeon).", "The learned potential PET-OMat, finite-difference Hessian to precondition DFT's relaxation, 2 runs (48 atoms): 13 to 14 s each on 4 vCPUs (Intel Xeon).", "VASP, PBE relaxation, 2 runs (48 atoms): 12 min (36 k-points, 3 steps) and 15 min (8 k-points, 5 steps) on 32 vCPUs.", "VASP, PBE single point with band energies (48 atoms, 12 k-points, bands at 70 k-points): 22 min on 32 vCPUs (AMD EPYC).", "Together these used 28 vCPU-hours."]}}